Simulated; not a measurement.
{"formula": "Sr2VN3", "space_group": "Cmce", "property": "Seebeck coefficient against doping and temperature", "of": {"carriers": "electrons"}, "method": {"name": "Boltzmann equation at a constant relaxation time, on r²SCAN's bands with spin–orbit coupling", "program": "The DFT code and BoltzTraP2 26.3.1", "known_error": "In our only tests with gaps over 1 eV in r²SCAN, on three oxides and TiCoSb, whose gaps reach 2.2 eV, it fell short of all 14 measured coefficients, typically by a third. Our checks add no k-points between the lines that a note describes, so a value can occasionally be off by several times what they show, above all where many bands cross near an edge, as in a supercell."}, "notes": ["Each mass is that of one parabolic band with as many electrons and the same conductivity or Seebeck coefficient.", "While one sign of carrier conducts, the coefficient depends on how the relaxation time changes with energy, and not on its length. The second set of values has scattering in proportion to the density of states, which in doped crystals missed measurements by more, nearly always falling short, and sometimes had the wrong sign.", "The highest power factor is sought among the dopings of 10¹⁷ to 10²¹ per cm³ that give the coefficient the carriers' own sign, and leave the Fermi level within 0.5 eV of the gap.", "Doping only moves the Fermi level in the static crystal's bands, which is crude at 10²¹ per cm³. Phonon drag and polarons are left out, and whether the crystal can be so doped or so heated isn't calculated.", "The remaining notes are on the crystal's structure and ground state.", "The gap in r²SCAN is typically 20 to 30% too narrow, by our tests."], "caution": "Some of these results are doubtful; see the notes after them.", "structure": {"cell": {"a": 5.702, "b": 11.004, "c": 12.299}, "sites": [["Sr", "8f", 0, 0.0532, 0.1456], ["Sr", "8f", 0, 0.1391, 0.5775], ["V", "8f", 0, 0.2475, 0.3363], ["N", "8e", 0.25, 0.2872, 0.25], ["N", "8f", 0, 0.0893, 0.3664], ["N", "8f", 0, 0.1605, 0.9536]], "relaxed_in": "r²SCAN", "starting_structure": "a guess, made by putting other elements into another crystal's structure, and relaxing or resizing it with learned potentials"}, "values": {"net_doping_per_cm3": [1e+18, 1e+19, 1e+20, 1e+21], "seebeck_coefficient_microvolt_per_K": {"300 K": [-510, -314, -140, -37], "600 K": [-608, -411, -222, -72], "900 K": [-664, -466, -272, -101]}, "seebeck_coefficient_with_scattering_by_density_of_states_microvolt_per_K": {"300 K": [-454, -259, -90, 6], "600 K": [-543, -345, -157, -15], "900 K": [-597, -399, -205, -43]}, "seebeck_coefficient_by_axis_microvolt_per_K": {"a": {"300 K": [-512, -316, -142, -44], "600 K": [-614, -417, -228, -82], "900 K": [-673, -475, -281, -110]}, "b": {"300 K": [-502, -306, -130, -6], "600 K": [-588, -390, -198, -25], "900 K": [-632, -433, -237, -52]}, "c": {"300 K": [-507, -311, -136, -5], "600 K": [-592, -394, -202, -22], "900 K": [-633, -435, -239, -49]}}, "conductivity_over_relaxation_time_1e18_per_ohm_m_s": {"300 K": [0.036, 0.35, 3.4, 23], "600 K": [0.031, 0.31, 2.9, 20], "900 K": [0.025, 0.25, 2.4, 18]}, "conductivity_over_relaxation_time_by_axis_1e18_per_ohm_m_s": {"a": {"300 K": [0.079, 0.79, 7.5, 56], "600 K": [0.07, 0.69, 6.7, 51], "900 K": [0.06, 0.59, 5.8, 45]}, "b": {"300 K": [0.0077, 0.076, 0.69, 3.2], "600 K": [0.006, 0.059, 0.55, 2.7], "900 K": [0.0043, 0.043, 0.4, 2.2]}, "c": {"300 K": [0.02, 0.2, 1.9, 9.5], "600 K": [0.016, 0.16, 1.5, 7.7], "900 K": [0.012, 0.12, 1.1, 6.1]}}, "undoped_seebeck_coefficient_microvolt_per_K": {"900 K": -227}, "undoped_seebeck_coefficient_with_scattering_by_density_of_states_microvolt_per_K": {"900 K": -668}, "undoped_seebeck_coefficient_by_axis_microvolt_per_K": {"a": {"900 K": -383}, "b": {"900 K": 383}, "c": {"900 K": null}}, "undoped_conductivity_over_relaxation_time_1e18_per_ohm_m_s": {"900 K": 0.00012}, "undoped_conductivity_over_relaxation_time_by_axis_1e18_per_ohm_m_s": {"a": {"900 K": 0.00025}, "b": {"900 K": 3.3e-05}, "c": {"900 K": 6.8e-05}}, "undoped_carriers_of_each_sign_per_cm3": {"900 K": 2800000000000000.0}, "fermi_level_above_the_conduction_band_bottom_eV": {"300 K": [-0.09, -0.03, 0.06, 0.24], "600 K": [-0.24, -0.12, 0.02, 0.22], "900 K": [-0.42, -0.24, -0.05, 0.2]}, "conductivity_mass_in_electron_masses": {"300 K": [0.79, 0.79, 0.84, 1.2], "600 K": [0.92, 0.92, 0.96, 1.4], "900 K": [1.1, 1.1, 1.2, 1.6]}, "seebeck_mass_in_electron_masses": {"300 K": [1.1, 1.1, 1.2, 1.2], "600 K": [1.2, 1.2, 1.2, 1.2], "900 K": [1.2, 1.3, 1.3, 1.2]}, "highest_power_factor_over_relaxation_time_1e10_W_per_m_K2_s": {"300 K": 6.6, "600 K": 16, "900 K": 23}, "doping_at_that_power_factor_per_cm3": {"300 K": 1e+20, "600 K": 3e+20, "900 K": 4e+20}, "seebeck_coefficient_at_that_power_factor_microvolt_per_K": {"300 K": -130, "600 K": -152, "900 K": -170}, "gap_of_these_bands_eV": 1.83}, "ground_state": {"method": "r²SCAN", "program": "dft", "energy_above_hull_meV_per_atom": 0, "magnetic_order": "none"}, "notes_on_the_results": {"notes": ["The bands have a gap of 1.83 eV, against a gap of 1.83 eV without spin–orbit coupling.", "The sums count the calculated bands' states within 1.2 eV of the band edges, with BoltzTraP2's limit on the Fermi function's argument (fd._FD_XMAX) set to 60. For the second set, our script finds the mean squared velocity at each energy in bins of 0.005 meV, on up to eight randomly shifted k-meshes.", "BoltzTraP2 interpolated the bands from 287 k-points that symmetry leaves distinct, and misses further points near the edges by about 2 meV. The crystal's lattice planes lie up to 12.3 Å apart, so each k-point near a band edge was put on a line of 12 across the zone, at right angles to those planes. As a check, the sums were repeated with lines of half as many, and with a Fourier series that is smoother from one line to the next, each time with other random shifts. That changes the given tables of Seebeck coefficients and conductivities by 2% or less, with a coefficient's size taken as at least 86 μV/K and at most 500. Any that it changes by over 5%, or doesn't give, is null, as is an axis's coefficient wherever its conductivity is. So is any mass or power factor that rests on one, or itself changes by over 10%, or whose best doping isn't settled.", "The undoped values hang on the gap, and the coefficient above all on the assumption that electrons and holes have the same relaxation time. At 900 K they hold only for a perfect crystal, since a real one's defects can outnumber so few carriers. At 300 and 600 K so few carriers cross the gap that they aren't given.", "The values without an axis are for grains of all orientations side by side. It can conduct under 5% as well along b as it does at best, so the coefficient there is of little use."]}, "run_times": {"this_property": ["r²SCAN+SOC single point with band energies, 3 runs (24 atoms, 24 k-points): from 29 s (bands at 28 k-points) to 52 s (bands at 71 k-points) on 16 vCPUs (Intel Xeon), summing to 2.1 min.", "r²SCAN+SOC single point with band energies (24 atoms, 24 k-points, bands at 146 k-points): 1.9 min on 16 vCPUs (Intel Xeon).", "BoltzTraP2, band interpolation and Boltzmann transport, 3 runs (24 atoms, 16 bands): from 9 s (287 irreducible k-points) to 11 s (227 irreducible k-points) on 4 vCPUs (AMD EPYC), summing to 30 s.", "Together these used 66 vCPU-minutes."]}}